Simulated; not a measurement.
{"material": "amorphous Hf₆₅La₁₉Ti₁₆ oxide", "nominal_atomic_percent": {"Hf": 22.38, "La": 6.54, "O": 65.58, "Ti": 5.51}, "how_its_cells_were_made": "The learned potential PET-MAD-S 1.6 cooled 6 melts of about 99 atoms (starting temperature 4300 to 4500 K) at 95 to 98 K/ps, with its pressure corrected to DFT's, to 45% of their starting temperature, and then to 300 K in a few ps. VASP, in r²SCAN+rVV10 without spin, then relaxed each glass's atoms and volume at 0 K. Springs kept the hot anions from pairing. So fast a quench leaves more disorder than a real glass has, and the composition may really crystallise or unmix.", "cell": "Number 5 of 5. One cell's values scatter about the glass's.", "atoms_in_the_cell": {"Hf": 22, "La": 6, "O": 65, "Ti": 6}, "structure": {"method": "A learned potential's quench, last relaxed in r²SCAN+rVV10 by our DFT code.", "cubic_cell_side_angstrom": 10.752, "positions_angstrom": {"Hf": [[7.55, 7.28, 8.08], [2.53, 3.72, 10.28], [8.8, 5.52, 4.89], [1.83, 2.01, 2.37], [3.34, 5.31, 2.18], [0.62, 2.39, 7.46], [6.25, 4.61, 10.12], [1.64, 10.75, 5.19], [5.04, 9.06, 6.86], [6.29, 5.84, 2.79], [4.76, 9.33, 9.91], [3.34, 7.77, 4.43], [10.65, 4.52, 1.78], [2.54, 9.34, 1.86], [2.97, 5.76, 7.08], [9.2, 9.92, 9.31], [5.0, 1.65, 0.52], [8.27, 7.38, 1.15], [7.53, 1.61, 7.17], [10.67, 8.01, 7.12], [1.17, 4.35, 4.86], [7.42, 2.7, 2.36]], "La": [[8.37, 9.27, 5.15], [4.2, 2.25, 7.69], [9.29, 2.37, 10.14], [1.89, 10.68, 9.34], [1.21, 6.98, 10.05], [5.03, 0.9, 4.51]], "O": [[1.73, 5.16, 0.84], [7.92, 5.36, 6.89], [6.72, 5.32, 4.79], [10.63, 0.86, 8.62], [4.49, 6.34, 3.52], [8.32, 4.46, 9.46], [9.84, 0.08, 0.35], [10.74, 5.69, 3.55], [9.88, 8.75, 3.35], [2.8, 5.32, 9.08], [8.73, 1.06, 2.79], [3.06, 8.57, 0.05], [5.5, 10.31, 0.74], [4.11, 7.29, 6.28], [8.97, 3.66, 1.39], [8.33, 8.2, 10.06], [7.91, 0.66, 8.92], [6.74, 7.97, 6.36], [1.58, 7.1, 7.67], [0.26, 8.95, 9.05], [3.42, 2.77, 1.23], [6.52, 3.16, 8.04], [2.28, 7.09, 2.46], [7.28, 5.68, 0.83], [4.22, 9.1, 2.89], [6.14, 6.06, 8.84], [2.09, 3.84, 6.61], [9.66, 6.58, 8.35], [3.61, 9.3, 8.27], [8.18, 6.57, 3.17], [6.14, 8.74, 8.69], [5.96, 3.91, 2.73], [2.16, 2.3, 8.98], [2.56, 3.87, 3.36], [5.83, 0.27, 6.79], [0.34, 0.5, 3.23], [0.24, 9.63, 6.03], [2.22, 0.88, 6.94], [2.14, 6.12, 5.14], [4.72, 5.32, 0.82], [4.38, 0.6, 9.62], [10.3, 4.59, 6.04], [8.07, 9.42, 1.85], [3.6, 9.7, 5.44], [0.43, 1.88, 5.47], [6.79, 2.61, 0.33], [9.21, 2.74, 7.52], [6.27, 2.65, 5.63], [0.24, 3.13, 3.3], [8.57, 3.38, 4.09], [5.92, 1.26, 2.42], [6.38, 9.78, 4.09], [0.56, 8.85, 1.4], [1.68, 8.92, 3.85], [0.77, 2.87, 0.73], [8.6, 0.92, 5.53], [2.37, 0.4, 1.11], [6.22, 7.75, 1.74], [4.6, 4.55, 6.78], [2.82, 1.11, 3.88], [0.21, 3.99, 8.88], [9.56, 7.22, 5.62], [10.19, 6.53, 1.2], [8.82, 9.02, 7.55], [4.56, 3.28, 9.82]], "Ti": [[9.43, 4.72, 8.05], [9.8, 10.31, 2.09], [6.31, 4.35, 6.36], [6.16, 9.47, 2.3], [9.65, 1.87, 4.28], [0.38, 7.58, 2.86]]}}, "density": {"method": "The volume that VASP's r²SCAN+rVV10 gave after the learned potential's quench.", "known_error": "It was 4% from the measured density (root mean square) in 45 oxide glasses and dense films.", "g_per_cm3": 8.13}, "thermal_conductivity": {"method": "Calculated by the harmonic theory of Allen and Feldman, in r²SCAN+rVV10 without spin, by our plane-wave PAW DFT code. That relaxed the cell's atoms again at its volume, to 0.003 eV/Å, and found its force constants by perturbation theory, at 500 eV and Γ. They were interpolated to 4×4×4 wavevectors, with the long-ranged forces of the Born charges. A mode's diffusivity sums its couplings to the others by the heat flux, and we gave that sum's delta function a Gaussian's standard deviation of 1.1 meV, which is four spacings of the lower half of the modes. The modes have Bose–Einstein statistics, and the structure is frozen at every temperature. Anharmonicity, the long free paths of sound waves, any electrons' heat and a film's interfaces are left out.", "known_error": "It usually reads low, and it failed its check on films. For about 55 bulk oxide glasses at room temperature, it gave a median 0.8 of the measured value, and 0.65 to 1.1 for eight in ten. About a quarter of those were measured as diffusivities, which we multiplied by our own heat capacities. For 19 oxide and nitride films the median was 0.8 too, but that range was 0.5 to 1.6, and it predicted the changes between one laboratory's films no better than assuming none. In–Zn and In–Ga–Zn oxides read 0.45 to 0.75, and no oxide of Hf or Zr could be checked. Other temperatures are nearly unchecked, and the cold values can be much lower still, as Si₃N₄'s was at 100 K.", "at_300_k_w_per_m_k": 0.843, "along_x_y_and_z_at_300_k_w_per_m_k": [0.861, 0.86, 0.807], "by_temperature_w_per_m_k": {"100 K": 0.406, "150 K": 0.567, "200 K": 0.689, "250 K": 0.779, "300 K": 0.843, "400 K": 0.923, "500 K": 0.967, "600 K": 0.994}}, "dielectric_response": {"method": "Perturbation theory in r²SCAN+rVV10 by our DFT code, on a shifted 2×2×2 mesh, with the ions' part from the harmonic modes at Γ. One soft mode can dominate that part in a cell.", "known_error": "These weren't themselves checked against measurements. In 356 oxide cells both constants were a median 2% above those of a method in VASP, whose static constant erred by about 25% against measured oxides. That one was 1.6 to 1.8 times too high for five of nine films with much La or Zr, and only 0.4 to 0.6 of the four highest measured constants, those of Nb₂O₅, SrTa₂O₆, LaLuO₃ and a bismuth borate.", "electronic_dielectric_constant": 4.63, "static_dielectric_constant": 23.0, "mean_born_charges_e": {"Hf": 5.06, "La": 4.32, "O": -2.56, "Ti": 4.88}}, "notes_on_the_results": {"remarks": ["One melt gave no relaxation. The relaxation stalled."]}, "run_times": ["r²SCAN+rVV10 relaxation, perturbation theory with a field and Allen–Feldman sums in our DFT code (99 atoms): 824 s on 16 vCPUs (AMD EPYC)."]}